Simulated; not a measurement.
{"formula": "Hf2ZrGa", "space_group": "P4/mmm", "property": "relaxed structure and formation energy", "method": {"name": "r²SCAN", "program": "dft", "known_error": "On alloys and other crystals with few anions or none in our tests, it missed measured formation enthalpies by 0.05 eV per atom and volumes by 1.5% on average. Its competing phases and elements may have used any of our builds. Put on one zero, their energies agreed within 0.13 meV per atom in nine of ten, but about one magnetic run in fifty ended in another state."}, "notes": ["A learned potential took the relaxation's first steps, and DFT finished it. No distortion of lower symmetry was looked for, except any that an order of spins or orbitals brings, so the crystal may be unstable against one.", "The values with spin–orbit coupling rest on a further run, with no atom moved. All the others leave it out.", "The hull is built from a list of measured and predicted phases of these elements, in the same method. Most of those were relaxed by a learned potential and then loosely by DFT, which in a few left the potential's cell as it was.", "In our tests the cohesive energies of 22 transition metals missed by 0.4 eV per atom on average, and a compound carries its elements' errors in proportion.", "The states at the Fermi level are averaged over about 0.1 eV.", "The formation energy is relative to hcp Hf, ω-Zr (lower in r²SCAN than its usual form) and α-Ga.", "Our list of phases has no other structure of this formula, so none was compared."], "structure": {"cell": {"a": 4.307, "c": 4.318}, "sites": [["Hf", "2e", 0, 0.5, 0.5], ["Zr", "1a", 0, 0, 0], ["Ga", "1c", 0.5, 0.5, 0]], "relaxed_in": "r²SCAN", "before_relaxation": {"source": "a calculated one from the Alexandria database", "space_group": "P4/mmm", "cell": {"a": 4.323, "c": 4.347}, "sites": [["Hf", "2e", 0, 0.5, 0.5], ["Zr", "1a", 0, 0, 0], ["Ga", "1c", 0.5, 0.5, 0]]}}, "values": {"formation_energy_eV_per_atom": -0.283, "energy_above_hull_meV_per_atom": 93, "cohesive_energy_eV_per_atom": 5.6, "band_gap_eV": 0.0, "states_at_fermi_level_per_eV_per_atom": 0.72, "unenhanced_sommerfeld_coefficient_mJ_per_K2_per_mol_of_atoms": 1.69, "density_g_per_cm3": 10.74, "volume_Å3_per_atom": 20.02, "magnetic_order": "none", "formation_energy_with_spin_orbit_eV_per_atom": -0.281, "band_gap_with_spin_orbit_eV": 0.0, "states_at_fermi_level_with_spin_orbit_per_eV_per_atom": 0.76, "dimensions_of_bonding": 3, "is_polar": false, "nearest_neighbours_Å": {"Hf–Hf": 3.05, "Zr–Ga": 3.05}, "neighbours": {"Hf": "4 Hf at 3.05 Å, 4 Zr at 3.05 Å and 4 Ga at 3.05 Å [cuboctahedron]", "Zr": "4 Ga at 3.05 Å and 8 Hf at 3.05 Å [cuboctahedron]", "Ga": "4 Zr at 3.05 Å and 8 Hf at 3.05 Å [cuboctahedron]"}, "lowest_mixture_of_other_formulas": [{"formula": "Hf2Zr3Ga3", "space_group": "P6_3/mcm", "share_of_atoms": 0.667, "formation_energy_eV_per_atom": -0.564, "structure_is_by_analogy": true}, {"formula": "Hf", "share_of_atoms": 0.333}], "energy_above_that_mixture_meV_per_atom": 93}, "notes_on_the_results": {"notes": ["No lower state came from starting with parallel or opposed spins. The first, coarse run had moments, which died in the relaxation."]}, "run_times": {"relaxation_and_ground_state": ["The learned potential PET-MAD, first guess at the structure, which DFT may not use (4 atoms): 10 s on 4 vCPUs (AMD EPYC).", "r²SCAN single point, 16 runs: from 5 s (4 atoms, 108 k-points, spin-polarised) to 24 s (8 atoms, 192 k-points, spin-polarised, light settings) on 4 vCPUs, summing to 2.9 min.", "r²SCAN relaxation, 2 runs (4 atoms, 432 k-points, spin-polarised, 5 steps): 13 to 19 s each on 4 vCPUs (AMD EPYC).", "r²SCAN relaxation (4 atoms, 2,560 k-points, 5 steps): 12 s on 16 vCPUs (AMD EPYC).", "r²SCAN single point with band energies (4 atoms, 588 k-points, bands at 249 k-points): 12 s on 4 vCPUs (AMD EPYC).", "r²SCAN single point with density of states (4 atoms, 2,000 k-points): 13 s on 4 vCPUs (AMD EPYC).", "r²SCAN+SOC single point with density of states (4 atoms, 2,000 k-points): 19 s on 16 vCPUs (AMD EPYC).", "Together these used 24 vCPU-minutes."]}}